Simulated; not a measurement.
{"formula": "Mg8Zn2In", "space_group": "C2/m", "property": "electric field gradients and quadrupole couplings", "method": {"name": "r²SCAN", "program": "dft", "known_error": "In our tests on 74 crystals, 83 quadrupole couplings of various elements lay typically 10% from the measured ones, and within 25% four times in five, though small ones can be far off."}, "notes": ["The gradients are for atoms at rest. Vzz is the tensor's principal value of largest size. A coupling is the size of eQVzz/h, for the isotope's tabulated quadrupole moment Q (Stone, IAEA, INDC(NDS)-0833, 2021). A site's number counts its element's sites in the structure's order.", "Spin–orbit coupling is left out, which can move the gradients at and beside In. In our tests it moved some heavy elements' by next to nothing, and Bi's in Bi₂Se₃ by over half."], "caution": "Some of these results are doubtful; see the notes after them.", "values": {"sites": {"Mg1": {"Vzz_1e21_V_per_m2": 1.69, "asymmetry": 0.97, "isotope": "25Mg", "quadrupole_coupling_size_MHz": 8.13, "highest_NQR_line_MHz": 2.16}, "Mg2": {"Vzz_1e21_V_per_m2": 0.34, "asymmetry": 0.83, "isotope": "25Mg", "quadrupole_coupling_size_MHz": 1.62, "highest_NQR_line_MHz": 0.44}, "Mg3": {"Vzz_1e21_V_per_m2": 0.96, "asymmetry": 0.79, "isotope": "25Mg", "quadrupole_coupling_size_MHz": 4.64, "highest_NQR_line_MHz": 1.27}, "Zn": {"Vzz_1e21_V_per_m2": 3.32, "asymmetry": 0.39, "isotope": "67Zn", "quadrupole_coupling_size_MHz": 9.78, "highest_NQR_line_MHz": 2.85}, "In": {"Vzz_1e21_V_per_m2": 5.36, "asymmetry": 0.36, "Vzz_axis": "at 90° to its shortest bond (to Mg)", "isotope": "115In", "quadrupole_coupling_size_MHz": 100, "highest_NQR_line_MHz": 16.5}}}, "structure": {"cell": {"a": 7.953, "b": 12.493, "c": 5.041, "beta": 108.42}, "sites": [["Mg", "4g", 0, 0.2367, 0], ["Mg", "4i", 0.3937, 0, 0.1989], ["Mg", "8j", 0.2011, 0.123, 0.5977], ["Zn", "4h", 0, 0.309, 0.5], ["In", "2a", 0, 0, 0]], "relaxed_in": "r²SCAN", "starting_structure": "a calculated one from the Alexandria database"}, "ground_state": {"method": "r²SCAN", "program": "dft", "energy_above_hull_meV_per_atom": 68, "magnetic_order": "none"}, "notes_on_the_results": {"notes": ["By Löwdin's projections, In's p orbital along the axis of Vzz holds 1.26 electrons, and the two across it 1.28 each on average. These counts move charge from anions to cations, so they compare only between sites with like neighbours, and to about 0.03 electron. In our tests an imbalance of under 0.2 electron followed the gradient poorly.", "At Mg1, Mg2, Mg3 and Zn, a coarser mesh of k-points may change the gradient by up to a quarter, or by 0.04 × 10²¹ V/m² where it is small.", "Where the asymmetry is near 1, Vzz's sign and axis say little."]}, "run_times": {"this_property": ["r²SCAN single point with electric field gradients, 2 runs (11 atoms): 13 s (384 k-points) and 29 s (891 k-points) on 16 vCPUs (Intel Xeon).", "r²SCAN single point (11 atoms, 384 k-points): 14 s on 16 vCPUs (Intel Xeon).", "Together these used 15 vCPU-minutes."]}}